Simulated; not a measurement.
{"series": "A free film of a compound in the phase tetragonal (P4₂/nmc) with (100) faces, 8 layers of cations thick, at its crystal's own lattice, with 5 × (H2O taken up) on each face of the cell", "what_changes": "the compound", "about": "These values are gathered from the members' own records, and the series may have further members that aren't given here. A pair of members is compared in the methods that have both. The methods disagree on it if two put it in opposite orders, each by more than any stated margin, and it's otherwise too close to tell if one is within that margin. Signs are counted likewise. A percentage is null where the mean size is within the margin. Agreement between methods doesn't show that they're right.", "quantities": [{"quantity": "the mean surface energy of its two faces, against free H2O at 0 K, in J/m²", "methods_and_checks": ["Single points, in VASP unless another code is named, on r²SCAN+rVV10 structures that the learned potential PET-MAD searched, at 0 K with static nuclei. One-shot HSE06 is HSE06's energy and levels on r²SCAN+rVV10's orbitals, without self-consistency. r²SCAN+rVV10's adsorption energies of water, with no vibrations, against 10 heats measured on oxides' powders: 39% off on average (our mark is 25%), and 10 are too large in size; the changes between them are 59% off (mark 50%), and 26 of 33 go the right way. This missed our marks. r²SCAN+rVV10's adsorption energies of water and ammonia, with no vibrations, against 6 from thermal desorption off single faces of TiO2 and MgO: 24% off on average (our mark is 25%), and 5 are too large in size; the changes between them are 40% off (mark 50%), and 6 of 6 go the right way. This met our marks. r²SCAN+rVV10's surface energies with water, against 7 measured on powders: 62% off on average (our mark is 25%), and 0 are too large in size; the changes between them are 92% off (mark 50%), and 13 of 17 go the right way. This missed our marks. A search with twice the effort, from another seed, found a lower form, by over 0.02 J/m², in 3 of 34 films with an ending or moved ions that keep their phase. The largest gain was 0.09 J/m², or 8% of their mean surface energy. The records give the forms so found, but a film with no such start may have missed as much."], "members": [{"member": "HfO2", "note": "A film that we count as having left this phase is 0.09 J/m² lower in r²SCAN+rVV10. Some of its molecules are on no cation, and its levels depend on how those are turned, so they aren't compared.", "r²SCAN+rVV10": -0.829, "r²SCAN": -0.817, "PBEsol": -0.925, "LDA": -1.416, "one-shot HSE06": -0.637}, {"member": "ZrO2", "note": "A film that we count as having left this phase is 0.01 J/m² lower in r²SCAN+rVV10. Some of its molecules are on no cation, and its levels depend on how those are turned, so they aren't compared.", "r²SCAN+rVV10": -0.789, "r²SCAN": -0.746, "PBEsol": -0.883, "LDA": -1.455, "one-shot HSE06": -0.561}, {"member": "Hf0.5Zr0.5O2", "note": "A film that we count as having left this phase is 0.02 J/m² lower in r²SCAN+rVV10. The bare film that its change counts from is only metastable, 0.30 J/m² over one that has left the phase, in r²SCAN+rVV10. Some of its molecules are on no cation, and its levels depend on how those are turned, so they aren't compared.", "r²SCAN+rVV10": -0.822, "r²SCAN": -0.782, "PBEsol": -0.914, "LDA": -1.493, "one-shot HSE06": -0.584}], "agreement": {"margin": 0.02, "all methods": {"on_each_member's_sign": {"agree": 3, "disagree": 0}, "on_each_pair's_order": {"agree": 1, "disagree": 2}}, "r²SCAN against r²SCAN+rVV10": {"on_each_member's_sign": {"agree": 3, "disagree": 0}, "on_each_pair's_order": {"agree": 2, "disagree": 0, "too_close_to_tell": 1}, "mean_difference": 0.0317, "mean_absolute_difference_as_percent_of_the_mean_size": 3.9, "mean_absolute_difference_in_changes_between_members_as_percent_of_their_mean_size": 77.5}, "PBEsol against r²SCAN+rVV10": {"on_each_member's_sign": {"agree": 3, "disagree": 0}, "on_each_pair's_order": {"agree": 2, "disagree": 0, "too_close_to_tell": 1}, "mean_difference": -0.094, "mean_absolute_difference_as_percent_of_the_mean_size": 11.6, "mean_absolute_difference_in_changes_between_members_as_percent_of_their_mean_size": 10.0}, "LDA against r²SCAN+rVV10": {"on_each_member's_sign": {"agree": 3, "disagree": 0}, "on_each_pair's_order": {"agree": 1, "disagree": 1, "too_close_to_tell": 1}, "mean_difference": -0.641, "mean_absolute_difference_as_percent_of_the_mean_size": 78.9, "mean_absolute_difference_in_changes_between_members_as_percent_of_their_mean_size": 210.0}, "one-shot HSE06 against r²SCAN+rVV10": {"on_each_member's_sign": {"agree": 3, "disagree": 0}, "on_each_pair's_order": {"agree": 2, "disagree": 0, "too_close_to_tell": 1}, "mean_difference": 0.219, "mean_absolute_difference_as_percent_of_the_mean_size": 27.0, "mean_absolute_difference_in_changes_between_members_as_percent_of_their_mean_size": 115.0}}}, {"quantity": "the film's energy over the compound's usual crystal, against free H2O at 0 K, in meV per cation", "methods_and_checks": ["Single points, in VASP unless another code is named, on r²SCAN+rVV10 structures that the learned potential PET-MAD searched, at 0 K with static nuclei. One-shot HSE06 is HSE06's energy and levels on r²SCAN+rVV10's orbitals, without self-consistency. r²SCAN+rVV10's adsorption energies of water, with no vibrations, against 10 heats measured on oxides' powders: 39% off on average (our mark is 25%), and 10 are too large in size; the changes between them are 59% off (mark 50%), and 26 of 33 go the right way. This missed our marks. r²SCAN+rVV10's adsorption energies of water and ammonia, with no vibrations, against 6 from thermal desorption off single faces of TiO2 and MgO: 24% off on average (our mark is 25%), and 5 are too large in size; the changes between them are 40% off (mark 50%), and 6 of 6 go the right way. This met our marks. r²SCAN+rVV10's surface energies with water, against 7 measured on powders: 62% off on average (our mark is 25%), and 0 are too large in size; the changes between them are 92% off (mark 50%), and 13 of 17 go the right way. This missed our marks. A search with twice the effort, from another seed, found a lower form, by over 0.02 J/m², in 3 of 34 films with an ending or moved ions that keep their phase. The largest gain was 0.09 J/m², or 8% of their mean surface energy. The records give the forms so found, but a film with no such start may have missed as much."], "members": [{"member": "HfO2", "note": "A film that we count as having left this phase is 0.09 J/m² lower in r²SCAN+rVV10. Some of its molecules are on no cation, and its levels depend on how those are turned, so they aren't compared.", "r²SCAN+rVV10": -110.2, "r²SCAN": -86.9, "PBEsol": -130.5, "LDA": -291.8, "one-shot HSE06": -27.2}, {"member": "ZrO2", "note": "A film that we count as having left this phase is 0.01 J/m² lower in r²SCAN+rVV10. Some of its molecules are on no cation, and its levels depend on how those are turned, so they aren't compared.", "r²SCAN+rVV10": -169.5, "r²SCAN": -138.1, "PBEsol": -179.1, "LDA": -370.0, "one-shot HSE06": -67.1}, {"member": "Hf0.5Zr0.5O2", "note": "A film that we count as having left this phase is 0.02 J/m² lower in r²SCAN+rVV10. The bare film that its change counts from is only metastable, 0.30 J/m² over one that has left the phase, in r²SCAN+rVV10. Some of its molecules are on no cation, and its levels depend on how those are turned, so they aren't compared.", "r²SCAN+rVV10": -143.4, "r²SCAN": -112.6, "PBEsol": -157.7, "LDA": -347.4, "one-shot HSE06": -43.6}], "agreement": {"margin": 3.0, "all methods": {"on_each_member's_sign": {"agree": 3, "disagree": 0}, "on_each_pair's_order": {"agree": 3, "disagree": 0}}, "r²SCAN against r²SCAN+rVV10": {"on_each_member's_sign": {"agree": 3, "disagree": 0}, "on_each_pair's_order": {"agree": 3, "disagree": 0}, "mean_difference": 28.5, "mean_absolute_difference_as_percent_of_the_mean_size": 20.2, "mean_absolute_difference_in_changes_between_members_as_percent_of_their_mean_size": 13.7}, "PBEsol against r²SCAN+rVV10": {"on_each_member's_sign": {"agree": 3, "disagree": 0}, "on_each_pair's_order": {"agree": 3, "disagree": 0}, "mean_difference": -14.7, "mean_absolute_difference_as_percent_of_the_mean_size": 10.4, "mean_absolute_difference_in_changes_between_members_as_percent_of_their_mean_size": 18.0}, "LDA against r²SCAN+rVV10": {"on_each_member's_sign": {"agree": 3, "disagree": 0}, "on_each_pair's_order": {"agree": 3, "disagree": 0}, "mean_difference": -195.0, "mean_absolute_difference_as_percent_of_the_mean_size": 138.5, "mean_absolute_difference_in_changes_between_members_as_percent_of_their_mean_size": 37.8}, "one-shot HSE06 against r²SCAN+rVV10": {"on_each_member's_sign": {"agree": 3, "disagree": 0}, "on_each_pair's_order": {"agree": 3, "disagree": 0}, "mean_difference": 95.1, "mean_absolute_difference_as_percent_of_the_mean_size": 67.4, "mean_absolute_difference_in_changes_between_members_as_percent_of_their_mean_size": 32.7}}}, {"quantity": "the mean surface stress, in N/m", "methods_and_checks": ["Single points, in VASP unless another code is named, on r²SCAN+rVV10 structures that the learned potential PET-MAD searched, at 0 K with static nuclei. One-shot HSE06 is HSE06's energy and levels on r²SCAN+rVV10's orbitals, without self-consistency. It hasn't been checked against measurements. A search with twice the effort, from another seed, found a lower form, by over 0.02 J/m², in 3 of 34 films with an ending or moved ions that keep their phase. The largest gain was 0.09 J/m², or 8% of their mean surface energy. The records give the forms so found, but a film with no such start may have missed as much."], "members": [{"member": "HfO2", "note": "A film that we count as having left this phase is 0.09 J/m² lower in r²SCAN+rVV10. Some of its molecules are on no cation, and its levels depend on how those are turned, so they aren't compared.", "r²SCAN+rVV10": 2.38}, {"member": "ZrO2", "note": "A film that we count as having left this phase is 0.01 J/m² lower in r²SCAN+rVV10. Some of its molecules are on no cation, and its levels depend on how those are turned, so they aren't compared.", "r²SCAN+rVV10": -1.5}, {"member": "Hf0.5Zr0.5O2", "note": "A film that we count as having left this phase is 0.02 J/m² lower in r²SCAN+rVV10. The bare film that its change counts from is only metastable, 0.30 J/m² over one that has left the phase, in r²SCAN+rVV10. Some of its molecules are on no cation, and its levels depend on how those are turned, so they aren't compared.", "r²SCAN+rVV10": -1.58}]}]}